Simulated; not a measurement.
{"fragment": "CCCC", "formula": "C4", "face": "RuAl(110)", "about": "Part of a network of reactions for the thermal atomic layer deposition of RuAl on itself. The slab was cut from the crystal at rev-vdW-DF2's lattice (a = 2.993 Å), and is 6.3 Å thick, with its lowest 50% of atoms held and Al and Ru outermost. In rev-vdW-DF2 its surface energy is 42% above that of the lowest face that was tried, (100), at chemical potentials midway between those of the film's equilibria with its two neighbouring solids. In rev-vdW-DF2's tests of this slab with Cl, CO and an adatom, a finer k-mesh than the energies' moved an energy of adsorption by up to 0.007 eV (0.4%), a wider cell (where the site was the same) by 0.01 eV (0.6%), and more held layers by 0.05 eV (2.7%), where the percentages are of those energies' mean size. The clean slab has no moment in rev-vdW-DF2, but r²SCAN+rVV10 has a magnetic state that is 1 meV an atom lower, which isn't used.", "method": "Plane-wave PAW DFT. rev-vdW-DF2 made the structures and vibrations, from starts that learned potentials proposed, and r²SCAN+rVV10, optB88-vdW and RPBE are single points on those structures. optB88-vdW is close kin to rev-vdW-DF2, so their agreement shows little, and RPBE has no dispersion, so it binds large fragments too weakly. A star marks what is adsorbed. Each fragment is alone in its cell on a clean face, where a film that grows is crowded and rough. Energies are electronic, with no zero-point energy unless they say so. The slab is Al32Ru32, with its lowest 32 atoms held, in a cell of 1.01 nm² by 20 Å, with a dipole correction. Its k-mesh is 2×2 shifted for structures and 3×3 for energies, which are extrapolated from a Gaussian smearing of 0.2 eV. Each energy had a search for lower electronic states. rev-vdW-DF2's also tested for a magnet, and the other methods have spin only where it found one. Free molecules and solids were relaxed in rev-vdW-DF2 too, in cells and meshes of their own, and each method has one cutoff for them and the slab. Atoms count as bonded within 1.22 times the sum of their covalent radii plus 0.1 Å, and hollows of different stacking aren't told apart. Wavenumbers are with the slab held still, so by the reduced mass the stretch of a bond to one of its atoms is too low, by up to about half where that atom is much the lighter.", "search": "The learned potential PET-MAD relaxed 112 starts, which were made by docking it at random sites. It then tried 64 changes to the lowest. Another learned potential relaxed 144 more starts. DFT relaxed 2 of the proposed structures.", "known_errors": ["Against 9 binding energies of H, O and small molecules on Ru, Rh and Ir, derived from measurements, the mean absolute error was 0.33 eV (29% of the mean size) in rev-vdW-DF2, 0.49 (43%) in r²SCAN+rVV10, 0.33 (29%) in optB88-vdW and 0.29 (25%) in RPBE. In rev-vdW-DF2, all of them were too strong. RPBE's error is mostly that of NH₃ and two alkanes, which it binds too weakly or not at all. In rev-vdW-DF2, 7 differences between them of over 0.2 eV (0.61 on average) were 25% off, and 100% had the right sign. So rev-vdW-DF2 missed our pass mark (0.2 eV and 25%, with differences under 50% off and 85% right in sign). Trends between faces are barely tested. No measured case had a halogen, a precursor or a large ligand, or was on Mo or a compound.", "No measured case had B, Si, P, a bare cluster or a C–C scission, and the error in an energy of formation grows with each atom.", "A random 75 early fragments were searched again, about three times as hard and from another seed. In rev-vdW-DF2 that found a state over 0.1 eV lower (3% of a mean formation energy) in 6 of them, by at most 0.8 eV. The larger ones among them had had about 50 to 65 starts on PET-MAD, where later ones have 112."], "formation_energy_eV": {"reaction": "4 CH4(g) → CCCC* + 8 H2(g)", "rev-vdW-DF2": 6.09, "r²SCAN+rVV10": 6.55, "optB88-vdW": 6.22, "RPBE": 7.35, "range": "1.26 eV, 19% of their mean size (0.46 eV without RPBE)", "signs": "agree"}, "formation_energy_per_atom_eV": {"rev-vdW-DF2": 1.52, "r²SCAN+rVV10": 1.64, "optB88-vdW": 1.55, "RPBE": 1.84}, "in_rev-vdW-DF2": {"bonded": "C to 1 Al and 2 Ru (×2); C to 1 Al and 1 Ru (×2)", "bonds_to_the_slab_Å": {"C1–Ru(s)": [1.99, 2.08], "C1–Al(s)": [2.11], "C2–Ru(s)": [2.18], "C2–Al(s)": [2.29], "C3–Ru(s)": [2.18], "C3–Al(s)": [2.29], "C4–Ru(s)": [1.99, 2.08], "C4–Al(s)": [2.11]}, "own_bonds_Å": {"C1–C2": 1.35, "C2–C3": 1.4, "C3–C4": 1.35}, "bader_charge_e": -1.98, "bader_charges_e": {"C1": -0.63, "C2": -0.36, "C3": -0.36, "C4": -0.63}, "work_function_eV": {"clean": 4.91, "with_it": 5.13}, "d_band_centre_of_the_bonded_atoms_when_clean_eV": -0.83, "largest_move_of_a_slab_atom_Å": 0.27, "wavenumbers_cm-1": "272 284 315 374 409 474 481 485 518 878 1387 1513", "poses_and_their_eV_above_it_on_the_structures_mesh": [["C to 1 Al and 2 Ru (×2); C to 1 Al and 1 Ru (×2)", 0.0], ["C to 1 Al and 2 Ru (×2); C to 1 Al and 1 Ru; C to 2 Al and 1 Ru", 0.51]], "structure_Å": "C1 0.00 0.00 1.29; C2 -0.07 -1.32 1.56; C3 0.60 -2.54 1.56; C4 0.53 -3.87 1.29; Al(s) 1.37 -0.75 -0.13; Ru(s) -1.53 -0.70 0.05; Ru(s) 0.27 1.60 0.14; Al(s) -0.83 -3.12 -0.13; Ru(s) 2.06 -3.17 0.05; Ru(s) 0.26 -5.47 0.14"}, "run_times": ["a search for a fragment's poses with the learned potential PET-MAD (68 atoms): 267 s on 16 vCPUs (AMD EPYC).", "relaxations with a learned potential, and not DFT (68 atoms): 14 s on one shared H100.", "rev-vdW-DF2 relaxation of a slab, 3 runs (64 to 68 atoms): 22 to 62 s each on 16 vCPUs (AMD EPYC, Intel Xeon).", "rev-vdW-DF2 single point on a slab, with a search for lower electronic states, 3 runs (64 to 68 atoms): 14 to 171 s each on 16 vCPUs (AMD EPYC).", "r²SCAN+rVV10 single point on a slab, with a search for lower electronic states, 2 runs (64 to 68 atoms): 75 to 145 s each on 16 vCPUs (AMD EPYC, Intel Xeon).", "optB88-vdW single point on a slab, with a search for lower electronic states, 2 runs (64 to 68 atoms): 49 to 101 s each on 16 vCPUs (Intel Xeon).", "RPBE single point on a slab, with a search for lower electronic states, 2 runs (64 to 68 atoms): 48 to 71 s each on 16 vCPUs (Intel Xeon).", "rev-vdW-DF2 force constants of an adsorbate by finite differences in the DFT code (68 atoms): 179 s on 16 vCPUs (AMD EPYC)."]}